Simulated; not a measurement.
{"formula": "Mg2IrB6", "space_group": "Pbam", "property": "Bader charges", "method": {"name": "r²SCAN, with Bader's analysis of the density", "program": "our DFT code", "known_error": "In our tests on over 100 crystals, our DFT code's and VASP's mean charges of an element differed by 0.01 e in the median, and by about 0.3 e at most, in perchlorates, where our DFT code's match a calculation with all the electrons."}, "notes": ["Sites are numbered by element in the order of the structure's list, and are given only where an element's atoms differ by 0.05 e or more.", "A Bader charge is not an oxidation state: in a salt it's usually smaller, and in an alloy it also counts how the atoms share the space.", "Our own script averages the atoms' charges, and gives any maximum of the density on a bond between two like atoms of a non-metal or metalloid to those atoms.", "Electrons between the atoms, as in an electride, count as an atom's unless the density has a maximum there.", "The values leave out spin–orbit coupling."], "values": {"mean_charges_e": {"Mg": 1.71, "Ir": -0.44, "B": -0.5}, "charges_of_unlike_sites_e": {"B1": -0.45, "B2": -0.39, "B3": -0.63, "B4": -0.51, "B5": -0.46, "B6": -0.55}, "mean_basin_volumes_Å3": {"Mg": 5.0, "Ir": 17.1, "B": 9.6}}, "structure": {"cell": {"a": 8.836, "b": 11.073, "c": 3.447}, "sites": [["Mg", "4g", 0.055, 0.1273, 0], ["Mg", "4g", 0.1749, 0.4142, 0], ["Ir", "4g", 0.1417, 0.6809, 0], ["B", "4h", 0.0193, 0.2884, 0.5], ["B", "4h", 0.0553, 0.565, 0.5], ["B", "4h", 0.0926, 0.9749, 0.5], ["B", "4h", 0.1302, 0.8192, 0.5], ["B", "4h", 0.2046, 0.2388, 0.5], ["B", "4h", 0.2446, 0.0793, 0.5]], "relaxed_in": "r²SCAN", "starting_structure": "a calculated one from the Open Quantum Materials Database"}, "ground_state": {"method": "r²SCAN", "program": "our DFT code", "energy_above_hull_meV_per_atom": 0, "magnetic_order": "none"}, "run_times": {"this_property": ["Our DFT code, r²SCAN single point with Bader charges (36 atoms, 264 k-points): 32 s on 16 vCPUs (AMD EPYC)."]}}